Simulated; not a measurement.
{"formula": "Y3Pt2Zn", "space_group": "P4/mmm", "property": "plasma frequency and Fermi velocity", "method": {"name": "r²SCAN", "program": "The DFT code and BoltzTraP2 26.3.1", "known_error": "In our tests on 28 metals, its plasma frequencies missed the measured ones by 13% in the median and were mostly too high, most of all in the magnets Fe and FeSn, at 1.7 and 2.6 times the measured."}, "notes": ["BoltzTraP2 interpolated the bands from 385 irreducible k-points. The sums over the Fermi surface are at 300 K, without spin–orbit coupling. The plasma frequency is Drude's, unscreened. All electrons are taken to have one mean free path λ, which isn't calculated. Correlations that make electrons heavier are left out."], "values": {"plasma_frequency_eV": 4.73, "rms_fermi_velocity_1e5_m_per_s": 5.79, "resistivity_times_mean_free_path_1e-16_ohm_m2": 13.4, "lowest_plasma_frequency_eV": 2.95, "highest_plasma_frequency_eV": 5.4, "resistivity_times_mean_free_path_along_best_axis_1e-16_ohm_m2": 10.4, "resistivity_times_mean_free_path_along_worst_axis_1e-16_ohm_m2": 30.1}, "structure": {"cell": {"a": 3.537, "c": 10.32}, "sites": [["Y", "1a", 0, 0, 0], ["Y", "2g", 0, 0, 0.3266], ["Pt", "2h", 0.5, 0.5, 0.166], ["Zn", "1d", 0.5, 0.5, 0.5]], "relaxed_in": "r²SCAN", "starting_structure": "a calculated one from the Alexandria database"}, "ground_state": {"method": "r²SCAN", "program": "dft", "energy_above_hull_meV_per_atom": 47, "magnetic_order": "none"}, "notes_on_the_results": {"notes": ["The plasma frequency is 5.40 eV in the ab plane and 2.95 along c, with a root mean square of 4.73. On their own k-mesh, these sums have 0.55 states per eV and atom at the Fermi level.", "The resistivity times λ is 10.4 × 10⁻¹⁶ Ω m² in the ab plane and 30.1 along c, with a harmonic mean of 13.4."]}, "run_times": {"this_property": ["r²SCAN single point with band energies, 2 runs (6 atoms, 384 k-points): 10 s (bands at 72 k-points) and 12 s (bands at 164 k-points) on 4 vCPUs (AMD EPYC).", "r²SCAN single point with band energies, 3 runs (6 atoms, 384 k-points): from 7 s to 8 s (both of those: bands at 320 k-points) on 16 vCPUs (AMD EPYC), summing to 22 s.", "BoltzTraP2, band interpolation and Boltzmann transport, 3 runs (6 atoms, 6 bands): from 11 s (72 irreducible k-points) to 17 s (385 irreducible k-points) on 4 vCPUs (Intel Xeon), summing to 39 s.", "Together these used 9.9 vCPU-minutes."]}}